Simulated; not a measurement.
{"formula": "CsAuBr4", "space_group": "P2_1/c", "property": "Bader charges", "method": {"name": "r²SCAN+rVV10, with Bader's analysis of the density", "program": "our DFT code", "known_error": "In our tests on over 100 crystals, our DFT code's and VASP's mean charges of an element differed by 0.01 e in the median, and by about 0.3 e at most, in perchlorates, where our DFT code's match a calculation with all the electrons."}, "notes": ["A Bader charge is not an oxidation state: in a salt it's usually smaller, and in an alloy it also counts how the atoms share the space.", "Our own script averages the atoms' charges, and gives any maximum of the density on a bond between two like atoms of a non-metal or metalloid to those atoms.", "The values leave out spin–orbit coupling.", "The remaining notes are on the crystal's structure and ground state.", "In our tests on compounds of Rh, Ir, Pd, Pt or Au with oxygen or a halogen, the gap in r²SCAN+rVV10 was typically 30 to 50% narrower than HSE06's, which may itself be too wide.", "With spin–orbit coupling a gap in r²SCAN+rVV10 is usually too narrow, so it needn't be nearer the real one than the gap without."], "structure": {"cell": {"a": 7.575, "b": 6.319, "c": 10.447, "beta": 122.62}, "sites": [["Cs", "2a", 0, 0, 0], ["Au", "2d", 0.5, 0, 0.5], ["Br", "4e", 0.1218, 0.009, 0.3876], ["Br", "4e", 0.4528, 0.707, 0.3292]], "relaxed_in": "r²SCAN+rVV10", "starting_structure": "a calculated one from the Open Quantum Materials Database"}, "values": {"mean_charges_e": {"Cs": 0.85, "Au": 0.53, "Br": -0.34}, "mean_basin_volumes_Å3": {"Cs": 37.3, "Au": 24.2, "Br": 36.8}}, "ground_state": {"method": "r²SCAN+rVV10", "program": "our DFT code", "energy_above_hull_meV_per_atom": 0, "magnetic_order": "none"}, "run_times": {"this_property": ["Our DFT code, r²SCAN+rVV10 single point with Bader charges (12 atoms, 90 k-points): 16 s on 16 vCPUs (Intel Xeon)."]}}